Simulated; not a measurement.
{"formula": "Na5PuO6", "space_group": "C2/m", "property": "Bader charges", "method": {"name": "r²SCAN, with Bader's analysis of the density", "program": "our DFT code", "known_error": "In our tests on over 100 crystals, our DFT code's and VASP's mean charges of an element differed by 0.01 e in the median, and by about 0.3 e at most, in perchlorates, where our DFT code's match a calculation with all the electrons."}, "notes": ["Sites are numbered by element in the order of the structure's list, and are given only where an element's atoms differ by 0.05 e or more.", "A Bader charge is not an oxidation state: in a salt it's usually smaller, and in an alloy it also counts how the atoms share the space.", "Our own script averages the atoms' charges, and gives any maximum of the density on a bond between two like atoms of a non-metal or metalloid to those atoms.", "The values leave out spin–orbit coupling.", "The remaining notes are on the crystal's structure and ground state.", "A partly filled 5f shell has several states in r²SCAN, and a calculation can end in one that is up to 0.1 eV per atom above the lowest, with another gap and another ranking of the magnetic orders.", "r²SCAN puts the filled 5f levels of plutonium too high and the empty ones too low, so the real gap may be much wider than r²SCAN's, as it was by 1.5 to 2 eV in our tests of three dioxides.", "With spin–orbit coupling a gap in r²SCAN is usually too narrow, so it needn't be nearer the real one than the gap without.", "r²SCAN can choose the wrong magnetic order, or give one to a crystal that really has none."], "caution": "The crystal's structure or ground state is in some doubt; see the notes after the results.", "structure": {"cell": {"a": 5.769, "b": 9.918, "c": 5.698, "beta": 110.42}, "sites": [["Na", "2a", 0, 0, 0], ["Na", "4g", 0, 0.3249, 0], ["Na", "4h", 0, 0.1669, 0.5], ["Pu", "2d", 0, 0.5, 0.5], ["O", "4i", 0.2898, 0, 0.7108], ["O", "8j", 0.218, 0.3556, 0.7234]], "relaxed_in": "r²SCAN", "starting_structure": "a calculated one from the Open Quantum Materials Database"}, "values": {"mean_charges_e": {"Na": 0.87, "Pu": 2.67, "O": -1.17}, "charges_of_unlike_sites_e": {"O1": -1.13, "O2": -1.19}, "mean_basin_volumes_Å3": {"Na": 8.1, "Pu": 13.1, "O": 16.5}}, "ground_state": {"method": "r²SCAN", "program": "our DFT code", "energy_above_hull_meV_per_atom": 0, "magnetic_order": "ferromagnetic", "kind_of_order_is_decided_in_this_method": false}, "notes_on_the_results": {"notes": ["The remaining notes are on the crystal's structure and ground state.", "The ground state's moments on plutonium are the spins alone, without the orbital moments that spin–orbit coupling brings. The real moments on plutonium, and their order, may be quite different, or they may vanish.", "The magnetic order is undecided, since the lowest states are too close to rank with confidence.", "The gap depends on the order: in r²SCAN and on the same k-points, another state, with opposed spins and no net moment, has a gap that is 0.07 eV wider."]}, "run_times": {"this_property": ["Our DFT code, r²SCAN single point with Bader charges (12 atoms, 294 k-points, spin-polarised): 13 s on 16 vCPUs (AMD EPYC)."]}}